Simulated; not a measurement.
{"formula": "Fe5Ga3Ge2", "space_group": "Cmcm", "property": "electric field gradients and quadrupole couplings", "method": {"name": "r²SCAN", "program": "dft", "known_error": "In our tests on 74 crystals, none a known magnet or with a U, 83 quadrupole couplings lay typically 10% from the measured ones, but small ones can be far off, and in four salts with nearly degenerate d orbitals Fe's Mössbauer splittings were mostly 1.6 to 3 times too large."}, "notes": ["The gradients are for atoms at rest. Vzz is the tensor's principal value of largest size. A coupling is the size of eQVzz/h, for the isotope's tabulated quadrupole moment Q (Stone, IAEA, INDC(NDS)-0833, 2021). A site's number counts its element's sites in the structure's order.", "The gradients are those of the magnetic state, whose order, uneven filling of the orbitals or slight distortion can give a site a gradient or an asymmetry that the structure's symmetry forbids. Where it makes a site's atoms differ, the largest is given. An NQR line leaves out the hyperfine field of that order, which would split it.", "The remaining notes are on the crystal's structure and ground state.", "r²SCAN puts the magnetic metals Cr, Fe and Co too low in energy beside many of their compounds, so one that has been made can seem unstable, most of all where that element is among its competing phases.", "r²SCAN can give a metal moments that are too large, or that the real one lacks, and can choose the wrong order."], "values": {"sites": {"Fe1": {"Vzz_1e21_V_per_m2": -6.19, "asymmetry": 0.01}, "Fe2": {"Vzz_1e21_V_per_m2": -2.11, "asymmetry": 0.68}, "Fe3": {"Vzz_1e21_V_per_m2": 2.93, "asymmetry": 0.26}, "Ga1": {"Vzz_1e21_V_per_m2": 13.3, "asymmetry": 0.4, "Vzz_axis": "at 83° to its shortest bond (to Fe)", "isotope": "69Ga", "quadrupole_coupling_size_MHz": 55.0, "highest_NQR_line_MHz": 28.2}, "Ga2": {"Vzz_1e21_V_per_m2": -7.92, "asymmetry": 0.49, "Vzz_axis": "towards a neighbouring Fe", "isotope": "69Ga", "quadrupole_coupling_size_MHz": 32.7, "highest_NQR_line_MHz": 17.0}, "Ge1": {"Vzz_1e21_V_per_m2": -11.8, "asymmetry": 0.53, "isotope": "73Ge", "quadrupole_coupling_size_MHz": 56.0, "highest_NQR_line_MHz": 9.13}, "Ge2": {"Vzz_1e21_V_per_m2": -11.5, "asymmetry": 0.56, "isotope": "73Ge", "quadrupole_coupling_size_MHz": 54.3, "highest_NQR_line_MHz": 8.81}}}, "structure": {"cell": {"a": 4.022, "b": 11.946, "c": 11.464}, "sites": [["Fe", "4c", 0, 0.3414, 0.25], ["Fe", "8f", 0, 0.1535, 0.1391], ["Fe", "8f", 0, 0.4701, 0.637], ["Ga", "4a", 0, 0, 0], ["Ga", "8f", 0, 0.3289, 0.0228], ["Ge", "4c", 0, 0.718, 0.25], ["Ge", "4c", 0, 0.9615, 0.25]], "relaxed_in": "r²SCAN", "starting_structure": "a calculated one from the Open Quantum Materials Database"}, "ground_state": {"method": "r²SCAN", "program": "dft", "energy_above_hull_meV_per_atom": 45, "magnetic_order": "antiferromagnetic"}, "notes_on_the_results": {"notes": ["By Löwdin's projections, Ga1's p orbital along the axis of Vzz holds 0.59 electrons, and the two across it 0.88 each on average; Ga2's p orbital along the axis of Vzz holds 0.90 electrons, and the two across it 0.73 each on average. These counts move charge from anions to cations, so they compare only between sites with like neighbours, and to about 0.03 electron. In our tests such counts followed large changes of a gradient, but not always those of about 10%.", "At Fe1, Fe2, Fe3, Ge1 and Ge2, a coarser mesh of k-points may change the gradient by up to a quarter, or by 0.04 × 10²¹ V/m² where it is small.", "The remaining notes are on the crystal's structure and ground state.", "Against the structure on which the magnetic orders were first compared, the lowest one's relaxation shifts atoms by up to 0.11 Å."]}, "run_times": {"this_property": ["r²SCAN single point with electric field gradients, 2 runs (20 atoms, spin-polarised): 2.3 min (324 k-points) and 4.7 min (800 k-points) on 16 vCPUs (AMD EPYC).", "r²SCAN single point (20 atoms, 324 k-points, spin-polarised): 3.2 min on 16 vCPUs (AMD EPYC).", "Together these used 2.7 vCPU-hours."]}}